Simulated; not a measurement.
{"formula": "La4Mg3Fe", "space_group": "P4/mmm", "property": "plasma frequency and Fermi velocity", "method": {"name": "r²SCAN", "program": "The DFT code and BoltzTraP2 26.3.1", "known_error": "In our tests on 28 metals, its plasma frequencies missed the measured ones by 13% in the median and were mostly too high, most of all in the magnets Fe and FeSn, at 1.7 and 2.6 times the measured."}, "notes": ["BoltzTraP2 interpolated the bands from 614 irreducible k-points. The sums over the Fermi surface are at 300 K, without spin–orbit coupling, averaged over magnetic domains. The plasma frequency is Drude's, unscreened. All electrons are taken to have one mean free path λ, which isn't calculated. Correlations that make electrons heavier are left out.", "These are the figures of the magnetic order that is given, and can change much with that order.", "The remaining notes are on the crystal's structure and ground state.", "r²SCAN puts the magnetic metals Cr, Fe and Co too low in energy beside many of their compounds, so one that has been made can seem unstable, most of all where that element is among its competing phases.", "r²SCAN can give a metal moments that are too large, or that the real one lacks, and can choose the wrong order."], "caution": "The crystal's structure or ground state is in some doubt; see the notes after the results.", "structure": {"cell": {"a": 3.837, "c": 16.215}, "sites": [["La", "2g", 0, 0, 0.1293], ["La", "2g", 0, 0, 0.3953], ["Mg", "1c", 0.5, 0.5, 0], ["Mg", "2h", 0.5, 0.5, 0.2595], ["Fe", "1d", 0.5, 0.5, 0.5]], "relaxed_in": "r²SCAN", "starting_structure": "a guess, made by putting other elements into a known structure and scaling its cell"}, "values": {"plasma_frequency_eV": 2.52, "rms_fermi_velocity_1e5_m_per_s": 3.0, "resistivity_times_mean_free_path_1e-16_ohm_m2": 26.0, "lowest_plasma_frequency_eV": 1.96, "highest_plasma_frequency_eV": 2.76, "resistivity_times_mean_free_path_along_best_axis_1e-16_ohm_m2": 20.9, "resistivity_times_mean_free_path_along_worst_axis_1e-16_ohm_m2": 51.2}, "ground_state": {"method": "r²SCAN", "program": "dft", "energy_above_hull_meV_per_atom": 100, "magnetic_order": "antiferromagnetic"}, "notes_on_the_results": {"notes": ["The plasma frequency is 2.76 eV in the ab plane and 1.96 along c, with a root mean square of 2.52. On their own k-mesh, these sums have 0.80 states per eV and atom at the Fermi level.", "The resistivity times λ is 20.9 × 10⁻¹⁶ Ω m² in the ab plane and 51.2 along c, with a harmonic mean of 26.0.", "The remaining notes are on the crystal's structure and ground state.", "The crystal's relaxation moved far from the starting structure.", "In its magnetic order, a distortion strains the crystal by up to 0.2%, which is averaged out in the structure that is given.", "The search for the ground state has two passes, and its times and messages cover both. That descent is used where it ends clearly lower. The competing phases had no such descent, so a magnetic one may have a lower state too, which would raise the crystal against it.", "The filling of the orbitals can lower the symmetry, and so split sites and k-points that would be equivalent. The space group, polarity and names of k-points here are those of the structure with any slight distortion averaged out. To within 0.01 Å, the relaxed atoms themselves have the space group Cmmm."]}, "run_times": {"this_property": ["r²SCAN single point with band energies (16 atoms, 196 k-points, bands at 43 k-points, spin-polarised): 3.8 min on 4 vCPUs (Intel Xeon).", "r²SCAN single point with band energies, 6 runs (16 atoms, 196 k-points, spin-polarised): from 98 s (bands at 128 k-points) to 5.0 min (bands at 614 k-points) on 16 vCPUs (Intel Xeon), summing to 16 min.", "BoltzTraP2, band interpolation and Boltzmann transport, 4 runs (16 atoms): from 4 s (26 bands, 43 irreducible k-points) to 12 s (28 bands, 614 irreducible k-points) on 4 vCPUs, summing to 26 s.", "Together these used 4.5 vCPU-hours."]}}